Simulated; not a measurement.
{"formula": "La5Ag4Zn", "space_group": "P4/mmm", "property": "surface energy and work function", "of": {"face": "(0 0 1)", "terminations": ["Ag, with La at 1.93 Å, Ag at 3.86 Å, La at 5.77 Å, Ag at 7.69 Å, La at 9.62 Å and Ag at 11.54 Å beneath it as cut", "La, with Zn at 1.81 Å beneath it as cut"]}, "method": {"name": "r²SCAN on a slab", "program": "dft", "known_error": "In our r²SCAN tests, work functions were 0.2 eV too low on average and up to 0.7 (37 faces of 16 crystals), and five elements' mean surface energies within 21% of measurement; compounds' are untested."}, "notes": ["The surface stress is rough: in our test on one face of a metal, it went from 0.8 to 1.9 N/m with the mesh and the thickness.", "The cut breaks 27.7 La–Ag (3.32 Å) and 6.9 La–La (3.88 Å) bonds per nm², for the two new faces together.", "The slab's two sides differ, so its energy and stress are their means, and any pair of numbers is in the order of the terminations.", "The slab is bare and stoichiometric. A learned potential (PET-OMat) chose its cut and starting positions, from which r²SCAN relaxed it, with its middle held. A reconstruction may have been missed, and no other thickness was tried."], "values": {"mean_surface_energy_J_per_m2": 0.99, "work_function_eV": [3.98, 3.01], "mean_tensile_surface_stress_averaged_over_directions_N_per_m": 0.5, "outer_atoms_move_out_from_slab_middle_A": [{"Ag": -0.11}, {"La": -0.17}]}, "structure": {"cell": {"a": 3.797, "c": 19.07}, "sites": [["La", "1a", 0, 0, 0], ["La", "2g", 0, 0, 0.2016], ["La", "2g", 0, 0, 0.4051], ["Ag", "2h", 0.5, 0.5, 0.1005], ["Ag", "2h", 0.5, 0.5, 0.3026], ["Zn", "1d", 0.5, 0.5, 0.5]], "relaxed_in": "r²SCAN", "starting_structure": "a calculated one from the Alexandria database", "slab": {"atoms": 10, "thickness_A": 19.1, "surface_cell": {"a": 3.8, "b": 3.8, "gamma": 90.0}}}, "ground_state": {"method": "r²SCAN", "program": "dft", "energy_above_hull_meV_per_atom": 5, "magnetic_order": "none"}, "notes_on_the_results": {"notes": ["Another cut of this face gives 1.07 J/m², as the mean of its two sides."]}, "run_times": {"this_property": ["The learned potential PET-OMat, first guess at the structure, which DFT may not use (10 atoms): 7 s on 4 vCPUs (AMD EPYC).", "The learned potential PET-OMat, screening and relaxations of candidate slabs, 3 runs (at most 112 atoms): from 23 s (1 face) to 2.9 min (15 faces) on 16 vCPUs, summing to 3.8 min.", "r²SCAN relaxation in a fixed cell, 5 runs (cell with vacuum): from 15 s (10 atoms, 100 k-points, 4 steps) to 1.8 min (40 atoms, 20 k-points, 4 steps) on 16 vCPUs (Intel Xeon), summing to 5.2 min.", "r²SCAN single point, 6 runs: from 19 s (10 atoms, 900 k-points) to 2.5 min (10 atoms, 1,125 k-points) on 16 vCPUs (Intel Xeon), summing to 7.0 min.", "r²SCAN single point, 2 runs (10 atoms, 225 k-points, cell with vacuum): 47 to 51 s each on 4 vCPUs (Intel Xeon).", "Together these used 4.4 vCPU-hours.", "These runs were for 5 cuts of its faces together."]}}